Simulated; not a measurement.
{"material": "amorphous SiO₂/largely crystalline HfO₂ with an oxide layer of 75% Sr and 25% Sn", "family": "dipole layers between amorphous silica and largely crystalline hafnia", "design": {"dopant": "Sr", "codopant": "Sn", "share": 25}, "added_cations_1e14_per_cm2": {"Sn": 1.81, "Sr": 5.44}, "method": "Learned potentials made this structure. NEP89 quenched the two films, and PET-MAD relaxed them, and then, with every mass set to 25 u, melted the middle of the stack at 5000 K, held it at 3200 K for 4.5 ps, cooled it to 1400 K in 9 ps and then to 100 K, and relaxed it. r²SCAN at 500 eV (PAW, Γ point, dipole correction) then relaxed it for up to 12 steps, towards 0.12 eV/Å. Atoms tagged 0 stayed where the potentials put them, and those tagged 2 moved as one body. The undoped stacks' and crystalline oxides' values were calculated beforehand in the DFT code, with the same PAW files. A threshold shift is the vacuum step of a blank, which is the same stack with a layer of HfO₂, less this stack's.", "check_against_measurements": "This method missed its check: for six elements, differences between mean shifts were 0.32 V off, where 0.25 was allowed and predicting no change gives 0.44. That supports a large change's direction, and not its size. The other quantities are unchecked. No measured shift was compared for Sn. Measured with Sr alone, in other stacks: the most negative of five caps of unknown dose (Kirsch et al., Applied Physics Letters, 2008), whose shifts were 0.25 to 0.6 V in size (Sivasubramani et al., VLSI Symposium 2007).", "limits": "There is no silicon channel, gate metal or fixed charge, and the layer was put at the interface by hand. The potentials have no explicit long-range electrostatics. PET-MAD's energies favour large dipoles more than r²SCAN's do, so it probably exaggerates differences between layers. The slab's free faces can set its gap. The melt's height is fixed by an assumed volume for each oxide, which the added thickness mostly repeats.", "note": "This is one small glass. Its step scatters from glass to glass by 0.6 to 1.2 V, depending on the layer, so only the mean of many is a prediction. A state's shares are as the DFT code divides it among the atoms, and another division would give other shares.", "zero_of_the_shifts": "The blank only adds HfO₂ to HfO₂, which should shift nothing, yet its vacuum step lies 0.26 ± 0.05 V from that of the stack with no layer, for an unknown cause. So the zero of these shifts is unsure by about that much, and those from the blank were mostly more negative than the measured ones.", "threshold_shift_of_all_cells_V": {"mean": -0.89, "standard_error": 0.088, "cells": 121, "mean_from_the_stack_with_no_layer": -0.623}, "r2SCAN": {"vacuum_step_hafnia_less_silica_eV": -1.452, "slab_gap_eV": 2.512, "highest_filled_state_shares": {"O": 0.94, "Si": 0.04, "Hf": 0.01, "Sn": 0.0, "Sr": 0.01}, "lowest_empty_state_shares": {"O": 0.55, "Si": 0.0, "Hf": 0.19, "Sn": 0.24, "Sr": 0.01}, "threshold_shift_V": -0.223, "largest_force_left_eV_per_angstrom": 0.121, "dopants": {"Sn": {"effective_coordination_number": 5.13, "oxygen_bond_angstrom": 2.055, "share_of_its_oxygens_on_Si": 0.09, "share_of_its_oxygens_on_Hf": 0.91}, "Sr": {"effective_coordination_number": 4.86, "oxygen_bond_angstrom": 2.538, "share_of_its_oxygens_on_Si": 0.67, "share_of_its_oxygens_on_Hf": 0.29}}, "Si_O_Si_bridges": 43, "oxygens_on_one_Si": 11, "O_O_bonds": 0}, "structure_from_the_learned_potentials": {"cell_angstrom": [10.5, 10.5, 30.0], "elements": "O O O Si O O O Si Si Si O O O O Si O O O O O O O O O O Si Si O O O Si Si O Si O O Si O O O Si Si Si O Si O O Si O O O O O O O O Si O Si O O Si Si O Si O Si Si O Si O O O Hf O O Hf O O Hf O O O Hf O O Hf Hf Hf O O Hf Hf O O O Hf Hf O O O O O O O Hf O Hf Hf Hf O O O O O O O Hf O O Hf O O Hf O Hf O O O Hf Hf O Hf O O O O O O O O Hf Hf O O O O Sn O Sn O Sr Sr O Sr Sr O O Sr O O Sr", "tags": "100111011010110110000010100110101110001000001010011100100010110000110111221221111112122221112211212222122111121212221111221121111111212112222121111111111111111111", "positions_angstrom": [[7.979, 7.484, 11.664], [8.244, 7.063, 5.493], [1.873, 1.411, 7.312], [4.283, 4.826, 13.914], [2.972, 3.751, 10.696], [2.371, 6.659, 10.558], [1.326, 9.439, 7.582], [7.09, 6.157, 11.173], [9.705, 2.795, 9.896], [7.905, 9.722, 8.789], [7.992, 10.472, 17.824], [9.821, 8.393, 6.771], [5.858, 8.986, 12.267], [1.365, 4.05, 13.009], [4.308, 3.884, 6.702], [2.313, 1.59, 12.451], [5.608, 3.31, 10.53], [9.495, 9.501, 9.118], [7.973, 9.884, 5.578], [5.726, 4.216, 5.978], [7.394, 2.097, 5.846], [3.8, 10.243, 7.807], [6.752, 0.73, 14.631], [7.485, 3.846, 7.895], [7.321, 5.89, 9.594], [7.238, 3.66, 6.282], [0.405, 1.994, 7.062], [0.175, 2.301, 10.999], [7.473, 4.675, 11.852], [1.698, 5.361, 8.048], [5.926, 8.12, 15.572], [2.68, 9.256, 8.429], [3.899, 3.473, 13.065], [2.232, 8.189, 11.212], [8.113, 2.471, 10.272], [7.784, 0.582, 7.908], [1.443, 4.853, 6.518], [3.001, 4.612, 6.007], [6.953, 2.07, 12.516], [8.394, 4.509, 5.503], [8.338, 4.94, 8.753], [3.43, 1.327, 7.702], [1.965, 6.646, 8.988], [0.536, 7.417, 9.044], [7.331, 9.028, 11.695], [4.382, 4.26, 8.306], [9.546, 4.406, 9.674], [0.031, 8.687, 8.174], [7.431, 8.528, 7.75], [2.271, 9.414, 10.039], [3.545, 8.491, 12.093], [8.222, 10.14, 12.502], [0.649, 3.451, 6.425], [0.347, 5.81, 5.714], [7.159, 9.64, 10.18], [4.195, 2.248, 6.614], [9.213, 5.822, 6.03], [9.158, 5.789, 7.656], [7.038, 3.128, 11.294], [9.852, 1.128, 6.182], [4.988, 8.16, 14.275], [2.475, 3.205, 12.203], [8.248, 0.815, 6.354], [3.086, 7.684, 8.369], [8.273, 8.459, 6.335], [10.147, 2.132, 8.457], [4.791, 7.609, 12.701], [4.2, 3.376, 9.706], [3.798, 1.894, 9.174], [7.844, 0.997, 13.5], [3.823, 6.24, 13.203], [5.616, 6.576, 11.64], [9.204, 0.994, 22.231], [5.28, 9.83, 22.932], [10.003, 5.853, 20.559], [4.006, 2.688, 24.129], [5.48, 6.151, 22.619], [7.825, 9.391, 20.127], [9.536, 7.919, 21.787], [3.806, 7.69, 20.124], [7.689, 5.482, 19.486], [2.528, 4.802, 18.596], [5.26, 7.683, 18.774], [2.9, 7.714, 23.876], [4.769, 9.554, 20.538], [1.112, 4.364, 22.436], [5.374, 2.618, 22.589], [7.834, 0.951, 23.767], [0.442, 6.36, 22.419], [2.782, 0.109, 18.373], [0.083, 9.875, 20.168], [8.978, 3.994, 19.973], [2.66, 4.367, 23.738], [3.461, 9.668, 24.324], [8.961, 3.804, 21.974], [7.224, 6.967, 21.571], [0.041, 2.562, 22.696], [4.091, 0.923, 19.992], [6.079, 8.099, 23.421], [6.928, 5.938, 24.116], [3.866, 4.271, 22.093], [6.394, 4.336, 22.212], [7.694, 7.659, 18.038], [8.794, 9.472, 23.729], [1.205, 8.309, 22.966], [9.197, 7.985, 16.52], [5.147, 2.569, 20.471], [6.461, 5.781, 17.832], [8.503, 7.299, 20.012], [8.055, 7.573, 23.29], [5.014, 4.386, 18.248], [9.202, 2.621, 24.249], [0.197, 9.29, 16.566], [1.529, 2.697, 24.301], [1.63, 6.122, 24.18], [1.184, 0.705, 22.761], [10.192, 7.558, 18.508], [8.927, 0.643, 19.426], [2.279, 7.9, 18.723], [7.55, 4.611, 16.777], [10.291, 9.801, 22.168], [3.933, 7.741, 22.218], [2.732, 2.463, 19.798], [3.988, 4.227, 20.047], [6.217, 0.008, 24.507], [3.546, 3.886, 16.83], [8.043, 2.404, 19.204], [10.487, 2.475, 20.464], [3.197, 4.874, 15.206], [6.399, 9.337, 18.62], [1.07, 2.668, 18.69], [9.926, 6.612, 15.433], [7.966, 4.264, 23.614], [0.064, 0.99, 18.201], [6.497, 0.89, 22.202], [2.033, 6.489, 20.848], [10.453, 4.368, 18.544], [6.727, 2.703, 24.097], [9.358, 5.997, 23.626], [3.883, 0.892, 22.253], [4.085, 5.979, 24.138], [1.009, 9.494, 18.318], [2.759, 1.087, 23.9], [5.327, 0.629, 18.427], [0.956, 8.307, 12.14], [5.764, 4.668, 14.392], [4.809, 5.992, 20.55], [4.038, 0.381, 16.711], [1.901, 2.778, 16.846], [1.037, 6.134, 19.123], [4.626, 2.286, 16.419], [1.077, 1.971, 14.632], [7.897, 5.395, 14.538], [2.986, 0.274, 15.113], [0.236, 0.152, 11.743], [1.339, 6.332, 13.766], [5.479, 9.371, 16.583], [7.542, 8.15, 15.301], [4.514, 0.6, 13.191], [5.643, 6.714, 16.294], [9.291, 1.525, 13.936], [7.095, 2.137, 16.72]]}, "structure_after_r2SCAN": {"cell_angstrom": [10.5, 10.5, 30.0], "elements": "O O O Si O O O Si Si Si O O O O Si O O O O O O O O O O Si Si O O O Si Si O Si O O Si O O O Si Si Si O Si O O Si O O O O O O O O Si O Si O O Si Si O Si O Si Si O Si O O O Hf O O Hf O O Hf O O O Hf O O Hf Hf Hf O O Hf Hf O O O Hf Hf O O O O O O O Hf O Hf Hf Hf O O O O O O O Hf O O Hf O O Hf O Hf O O O Hf Hf O Hf O O O O O O O O Hf Hf O O O O Sn O Sn O Sr Sr O Sr Sr O O Sr O O Sr", "tags": "100111011010110110000010100110101110001000001010011100100010110000110111221221111112122221112211212222122111121212221111221121111111212112222121111111111111111111", "positions_angstrom": [[8.039, 7.475, 11.621], [8.244, 7.063, 5.493], [1.873, 1.411, 7.312], [4.48, 4.649, 13.85], [2.96, 3.703, 10.732], [2.386, 6.626, 10.552], [1.326, 9.439, 7.582], [7.169, 6.129, 11.161], [9.644, 2.771, 9.887], [7.905, 9.722, 8.789], [8.336, 9.834, 17.747], [9.821, 8.393, 6.771], [5.909, 8.913, 12.274], [1.413, 3.892, 13.098], [4.308, 3.884, 6.702], [2.304, 1.468, 12.386], [5.587, 3.316, 10.544], [9.495, 9.501, 9.118], [7.973, 9.884, 5.578], [5.726, 4.216, 5.978], [7.394, 2.097, 5.846], [3.8, 10.243, 7.807], [6.639, 0.511, 14.489], [7.485, 3.846, 7.895], [7.342, 5.914, 9.568], [7.238, 3.66, 6.282], [0.405, 1.994, 7.062], [0.015, 2.263, 11.07], [7.588, 4.622, 11.753], [1.698, 5.361, 8.048], [6.332, 7.779, 15.454], [2.68, 9.256, 8.429], [3.954, 3.286, 13.069], [2.314, 8.133, 11.249], [8.043, 2.444, 10.168], [7.784, 0.582, 7.908], [1.443, 4.853, 6.518], [3.001, 4.612, 6.007], [7.008, 2.046, 12.476], [8.394, 4.509, 5.503], [8.338, 4.94, 8.753], [3.43, 1.327, 7.702], [1.965, 6.646, 8.988], [0.536, 7.417, 9.044], [7.378, 9.005, 11.7], [4.382, 4.26, 8.306], [9.539, 4.384, 9.672], [0.031, 8.687, 8.174], [7.431, 8.528, 7.75], [2.333, 9.379, 10.071], [3.624, 8.343, 12.153], [8.303, 10.139, 12.482], [0.649, 3.451, 6.425], [0.347, 5.81, 5.714], [7.181, 9.646, 10.193], [4.195, 2.248, 6.614], [9.213, 5.822, 6.03], [9.158, 5.789, 7.656], [7.037, 3.108, 11.25], [9.852, 1.128, 6.182], [5.291, 7.779, 14.248], [2.514, 3.091, 12.238], [8.248, 0.815, 6.354], [3.086, 7.684, 8.369], [8.273, 8.459, 6.335], [10.147, 2.132, 8.457], [4.89, 7.429, 12.696], [4.187, 3.378, 9.714], [3.798, 1.894, 9.174], [7.798, 0.941, 13.484], [3.894, 6.047, 13.179], [5.67, 6.491, 11.568], [9.492, 0.416, 22.148], [5.569, 9.253, 22.849], [10.275, 5.265, 20.487], [4.295, 2.11, 24.046], [5.768, 5.574, 22.536], [8.112, 8.829, 20.076], [9.825, 7.344, 21.705], [4.1, 7.108, 20.029], [7.982, 4.916, 19.349], [2.754, 4.22, 18.579], [5.55, 7.092, 18.658], [3.188, 7.136, 23.792], [5.064, 8.965, 20.426], [1.4, 3.786, 22.353], [5.662, 2.04, 22.506], [8.122, 0.374, 23.684], [0.731, 5.782, 22.336], [3.112, -0.484, 18.247], [0.405, 9.314, 20.094], [9.239, 3.418, 19.888], [2.948, 3.789, 23.655], [3.749, 9.091, 24.241], [9.239, 3.218, 21.89], [7.515, 6.373, 21.488], [0.33, 1.984, 22.613], [4.408, 0.357, 19.877], [6.367, 7.522, 23.338], [7.217, 5.361, 24.033], [4.154, 3.693, 22.01], [6.682, 3.759, 22.129], [7.997, 7.119, 17.98], [9.082, 8.894, 23.646], [1.494, 7.731, 22.883], [9.388, 7.563, 16.425], [5.443, 2.01, 20.383], [6.783, 5.24, 17.679], [8.789, 6.728, 19.933], [8.343, 6.995, 23.207], [5.241, 3.966, 18.147], [9.491, 2.043, 24.166], [0.54, 8.686, 16.465], [1.817, 2.119, 24.218], [1.918, 5.545, 24.097], [1.472, 0.127, 22.678], [10.489, 7.036, 18.474], [9.244, 0.046, 19.344], [2.584, 7.304, 18.618], [7.741, 3.911, 16.694], [10.579, 9.224, 22.084], [4.222, 7.163, 22.134], [3.06, 1.884, 19.617], [4.294, 3.654, 19.961], [6.506, -0.57, 24.424], [3.762, 3.413, 16.779], [8.345, 1.794, 19.149], [10.802, 1.934, 20.38], [3.617, 4.613, 15.286], [6.665, 8.768, 18.577], [1.342, 2.125, 18.595], [9.964, 6.126, 15.321], [8.254, 3.687, 23.531], [0.382, 0.418, 18.11], [6.785, 0.312, 22.119], [2.296, 5.949, 20.775], [10.693, 3.812, 18.449], [7.016, 2.126, 24.014], [9.647, 5.419, 23.543], [4.172, 0.314, 22.17], [4.373, 5.402, 24.055], [1.324, 8.918, 18.22], [3.047, 0.51, 23.817], [5.68, 0.1, 18.378], [1.035, 8.288, 12.167], [6.024, 4.541, 14.028], [5.088, 5.424, 20.48], [4.3, -0.124, 16.569], [2.074, 2.365, 16.711], [1.297, 5.583, 19.056], [4.836, 1.797, 16.444], [1.121, 1.617, 14.6], [8.28, 4.418, 14.419], [3.169, -0.114, 15.023], [0.318, 0.035, 11.419], [1.409, 6.211, 13.734], [5.714, 8.882, 16.552], [7.885, 8.176, 15.225], [4.533, 0.463, 13.076], [6.328, 6.307, 16.089], [9.076, 1.63, 14.191], [7.348, 1.503, 16.708]]}, "run_times": ["melt and quench of 2 cells with the learned potential PET-MAD, 64 runs (162 atoms): 2,131 to 4,715 s each on 4 vCPUs (AMD EPYC, Intel Xeon).", "r²SCAN relaxation, 127 runs (162 atoms): 116 to 2,075 s each on 16 vCPUs (AMD EPYC, Intel Xeon).", "HSE06 single point, 3 runs (162 atoms): 518 to 958 s each on 16 vCPUs (AMD EPYC)."]}